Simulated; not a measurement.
{"material": "amorphous SiO₂/largely crystalline HfO₂ with an oxide layer of 50% Dy and 50% Ga", "family": "dipole layers between amorphous silica and largely crystalline hafnia", "design": {"dopant": "Ga", "codopant": "Dy", "share": 50}, "added_cations_1e14_per_cm2": {"Dy": 3.63, "Ga": 3.63}, "method": "Learned potentials made this structure. NEP89 quenched the two films, and PET-MAD relaxed them, and then, with every mass set to 25 u, melted the middle of the stack at 5000 K, held it at 3200 K for 4.5 ps, cooled it to 1400 K in 9 ps and then to 100 K, and relaxed it. r²SCAN in our DFT code at 500 eV (PAW, Γ point, dipole correction) then relaxed it for up to 12 steps, towards 0.12 eV/Å. Atoms tagged 0 stayed where the potentials put them, and those tagged 2 moved as one body. The undoped stacks' and crystalline oxides' values were calculated beforehand in our DFT code, with the same PAW files. A threshold shift is the vacuum step of a blank, which is the same stack with a layer of HfO₂, less this stack's. The learned potential is poor for open 4f shells, so it melted Y in place of Dy, and only the DFT relaxation tells the two apart. There Dy is trivalent, with its 4f electrons held in the core, so their levels are left out of the gap.", "check_against_measurements": "This method missed its check: for six elements, differences between mean shifts were 0.32 V off, where 0.25 was allowed and predicting no change gives 0.44. That supports a large change's direction, and not its size. The other quantities are unchecked. Measured with Dy alone, in other stacks: about −0.25 V from a 1 nm cap, of which an unknown share reached the interface (Van Elshocht et al., Journal of Vacuum Science and Technology B 27, 209, 2009). No measured shift was compared for Ga.", "limits": "There is no silicon channel, gate metal or fixed charge, and the layer was put at the interface by hand. The potentials have no explicit long-range electrostatics. PET-MAD's energies favour large dipoles more than r²SCAN's do, so it probably exaggerates differences between layers. The slab's free faces can set its gap. The melt's height is fixed by an assumed volume for each oxide, which the added thickness mostly repeats.", "note": "This is one small glass. Its step scatters from glass to glass by 0.6 to 1.2 V, depending on the layer, so only the mean of many is a prediction. A state's shares are as our DFT code divides it among the atoms, and another division would give other shares.", "caution": "Some of these results are doubtful; see the notes after them.", "zero_of_the_shifts": "The blank only adds HfO₂ to HfO₂, which should shift nothing, yet its vacuum step lies 0.26 ± 0.05 V from that of the stack with no layer, for an unknown cause. So the zero of these shifts is unsure by about that much, and those from the blank were mostly more negative than the measured ones. This layer's mean shift is negative from the blank and positive from the stack with no layer, so the calculation doesn't show which way it moves a threshold.", "threshold_shift_of_all_cells_V": {"mean": -0.204, "standard_error": 0.069, "cells": 127, "mean_from_the_stack_with_no_layer": 0.061}, "r2SCAN": {"vacuum_step_hafnia_less_silica_eV": -0.996, "slab_gap_eV": 3.997, "highest_filled_state_shares": {"O": 0.95, "Si": 0.0, "Hf": 0.05, "Dy": 0.0, "Ga": 0.0}, "lowest_empty_state_shares": {"O": 0.58, "Si": 0.06, "Hf": 0.17, "Dy": 0.05, "Ga": 0.14}, "threshold_shift_V": -0.948, "largest_force_left_eV_per_angstrom": 0.107, "dopants": {"Dy": {"effective_coordination_number": 5.99, "oxygen_bond_angstrom": 2.296, "share_of_its_oxygens_on_Si": 0.36, "share_of_its_oxygens_on_Hf": 0.68}, "Ga": {"effective_coordination_number": 3.91, "oxygen_bond_angstrom": 1.853, "share_of_its_oxygens_on_Si": 0.56, "share_of_its_oxygens_on_Hf": 0.38}}, "Si_O_Si_bridges": 42, "oxygens_on_one_Si": 12, "O_O_bonds": 0}, "structure_from_the_learned_potentials": {"cell_angstrom": [10.5, 10.5, 29.0], "elements": "O O O O O Si Si O Si Si Si Si O O O O O O Si O O O Si O Si Si O Si Si O O O O O O Si O O O O Si O O O O Si Si Si O O O Si Si Si O O O O O O O Si O O O Si O O Si Si O O Hf Hf O Hf Hf O Hf O O O O O Hf O O O O Hf O O Hf Hf Hf Hf Hf O Hf O O Hf Hf O O O O O O O O Hf O O Hf O Hf O O O O O Hf O O Hf O O O O O Hf O O O O Hf O Hf O O O Hf O Dy O O O O Ga Dy Dy O O Ga Ga O O O O O Ga O Dy", "tags": "11100010101011010011110001001100010111001110101101010011110111000111000021212112221112111112212111112221211122222222222121111112212221112112122211111111111111111111", "positions_angstrom": [[7.571, 0.503, 10.085], [1.16, 7.896, 9.704], [0.162, 9.37, 13.092], [3.056, 2.138, 5.369], [9.836, 2.84, 7.662], [6.588, 8.017, 8.619], [9.279, 6.385, 12.396], [6.633, 6.939, 7.414], [2.727, 8.204, 9.391], [5.746, 5.693, 6.926], [6.044, 3.502, 11.441], [9.728, 3.36, 6.108], [9.776, 9.772, 10.522], [5.77, 1.166, 14.504], [7.892, 8.933, 8.464], [2.738, 0.545, 14.777], [4.562, 0.267, 6.536], [6.863, 2.815, 7.602], [6.557, 6.698, 11.563], [2.312, 3.181, 11.171], [7.354, 2.5, 11.852], [6.528, 7.315, 10.069], [1.737, 2.535, 6.203], [1.404, 1.349, 7.279], [3.181, 6.99, 6.782], [0.54, 6.415, 10.005], [0.522, 5.616, 8.611], [4.098, 9.515, 7.403], [10.223, 10.379, 11.988], [1.814, 7.273, 19.028], [2.936, 9.624, 8.555], [5.341, 8.984, 8.292], [10.031, 4.957, 6.233], [10.098, 3.213, 11.222], [1.696, 6.51, 6.381], [0.923, 2.353, 11.012], [2.838, 7.819, 13.211], [3.616, 5.478, 12.121], [3.284, 7.019, 8.417], [5.412, 4.876, 8.288], [5.284, 2.688, 14.222], [0.812, 1.579, 9.639], [6.492, 5.048, 11.434], [1.871, 3.975, 6.971], [5.062, 3.074, 12.65], [6.883, 3.196, 6.007], [2.241, 4.61, 12.004], [6.814, 4.331, 16.199], [3.531, 8.483, 6.28], [1.556, 4.154, 13.392], [0.426, 2.668, 5.247], [3.75, 7.135, 12.131], [5.512, 3.273, 8.402], [0.095, 1.511, 8.234], [9.63, 6.519, 10.799], [5.342, 7.282, 12.45], [1.422, 5.634, 11.079], [8.918, 4.934, 13.041], [6.562, 4.777, 5.878], [6.365, 10.305, 12.311], [10.43, 6.797, 13.477], [8.684, 10.08, 9.309], [9.449, 0.382, 8.137], [4.343, 6.039, 6.202], [8.344, 2.953, 5.399], [7.441, 0.787, 11.67], [5.548, 2.959, 10.002], [3.558, 7.972, 10.743], [0.892, 5.282, 7.073], [4.426, 1.811, 6.16], [4.299, 2.592, 7.583], [5.72, 2.302, 5.312], [7.195, 1.908, 23.323], [9.973, 0.634, 18.5], [1.942, 0.764, 23.742], [0.209, 8.268, 19.735], [3.695, 1.915, 23.323], [8.355, 4.827, 16.234], [7.104, 10.352, 19.604], [1.94, 6.018, 23.75], [0.192, 3.168, 21.744], [8.942, 8.458, 23.692], [0.372, 5.253, 17.594], [10.074, 7.184, 16.302], [4.204, 1.276, 18.716], [5.447, 0.764, 23.746], [9.339, 0.56, 16.635], [3.052, 5.337, 17.503], [3.501, 3.095, 18.511], [7.097, 3.233, 19.516], [8.22, 1.536, 18.955], [0.19, 5.693, 21.936], [3.69, 7.168, 23.32], [1.637, 7.081, 16.908], [8.943, 9.826, 22.214], [3.845, 5.18, 19.397], [8.86, 8.86, 16.534], [5.557, 4.422, 20.061], [9.012, 5.875, 17.998], [6.684, 3.249, 17.443], [8.94, 6.016, 23.753], [0.192, 1.911, 23.323], [5.444, 9.829, 22.217], [5.177, 9.692, 19.895], [5.442, 6.02, 23.75], [5.053, 8.935, 15.237], [5.024, 0.79, 17.027], [2.016, 4.666, 20.039], [7.195, 0.443, 21.925], [5.442, 3.206, 23.697], [8.943, 3.203, 23.706], [1.942, 9.832, 22.214], [1.939, 8.459, 23.686], [0.192, 8.419, 21.733], [7.193, 7.165, 23.322], [0.192, 0.446, 21.928], [8.942, 4.575, 22.231], [7.202, 3.166, 21.744], [5.439, 8.46, 23.692], [7.717, 9.628, 15.061], [3.693, 8.42, 21.734], [9.28, 7.014, 19.546], [1.511, 3.701, 18.276], [1.826, 9.591, 20.196], [7.289, 9.774, 17.757], [3.459, 9.897, 16.108], [5.656, 5.434, 16.255], [7.197, 8.415, 21.736], [3.691, 5.692, 21.937], [7.718, 7.33, 17.268], [3.696, 0.446, 21.93], [5.442, 4.58, 22.228], [1.944, 3.206, 23.698], [2.961, 10.338, 18.136], [0.796, 1.983, 18.782], [9.086, 9.871, 20.067], [0.191, 7.167, 23.32], [5.898, 1.547, 19.738], [3.428, 8.628, 19.368], [8.941, 0.759, 23.744], [8.62, 4.443, 19.396], [7.194, 5.692, 21.936], [1.94, 4.579, 22.226], [3.694, 3.168, 21.741], [7.185, 1.145, 16.365], [0.895, 1.085, 12.088], [1.978, 5.946, 15.288], [7.855, 7.181, 12.412], [1.697, 8.679, 15.599], [9.083, 3.124, 12.72], [10.372, 4.969, 14.974], [1.443, 2.094, 14.349], [3.498, 8.104, 17.27], [8.874, 0.709, 12.444], [6.161, 9.83, 14.068], [3.031, 4.519, 15.804], [6.632, 3.423, 14.843], [4.691, 6.963, 19.171], [3.95, 3.209, 14.955], [1.54, 3.356, 16.185], [9.808, 2.758, 14.335], [1.219, 8.134, 13.893], [10.448, 9.199, 17.954], [5.578, 7.42, 16.98]]}, "structure_after_r2SCAN": {"cell_angstrom": [10.5, 10.5, 29.0], "elements": "O O O O O Si Si O Si Si Si Si O O O O O O Si O O O Si O Si Si O Si Si O O O O O O Si O O O O Si O O O O Si Si Si O O O Si Si Si O O O O O O O Si O O O Si O O Si Si O O Hf Hf O Hf Hf O Hf O O O O O Hf O O O O Hf O O Hf Hf Hf Hf Hf O Hf O O Hf Hf O O O O O O O O Hf O O Hf O Hf O O O O O Hf O O Hf O O O O O Hf O O O O Hf O Hf O O O Hf O Dy O O O O Ga Dy Dy O O Ga Ga O O O O O Ga O Dy", "tags": "11100010101011010011110001001100010111001110101101010011110111000111000021212112221112111112212111112221211122222222222121111112212221112112122211111111111111111111", "positions_angstrom": [[7.498, 0.553, 10.048], [1.088, 7.949, 9.595], [-0.012, 9.483, 13.128], [3.056, 2.138, 5.369], [9.836, 2.84, 7.662], [6.588, 8.017, 8.619], [9.151, 6.491, 12.301], [6.633, 6.939, 7.414], [2.678, 8.21, 9.364], [5.746, 5.693, 6.926], [5.897, 3.573, 11.428], [9.728, 3.36, 6.108], [9.7, 9.841, 10.543], [5.447, 1.342, 14.468], [7.892, 8.933, 8.464], [2.504, 0.72, 14.699], [4.562, 0.267, 6.536], [6.863, 2.815, 7.602], [6.415, 6.767, 11.567], [2.16, 3.304, 11.215], [7.203, 2.584, 11.836], [6.43, 7.341, 10.061], [1.737, 2.535, 6.203], [1.404, 1.349, 7.279], [3.181, 6.99, 6.782], [0.449, 6.493, 9.954], [0.522, 5.616, 8.611], [4.098, 9.515, 7.403], [10.082, 10.484, 12.012], [1.464, 7.502, 18.983], [2.936, 9.624, 8.555], [5.341, 8.984, 8.292], [10.031, 4.957, 6.233], [9.942, 3.268, 11.152], [1.696, 6.51, 6.381], [0.797, 2.441, 11.01], [2.707, 7.988, 13.213], [3.452, 5.586, 12.218], [3.284, 7.019, 8.417], [5.412, 4.876, 8.288], [4.983, 2.862, 14.166], [0.796, 1.641, 9.642], [6.326, 5.121, 11.436], [1.871, 3.975, 6.971], [4.843, 3.169, 12.572], [6.883, 3.196, 6.007], [2.075, 4.738, 12.032], [6.498, 4.533, 16.129], [3.531, 8.483, 6.28], [1.313, 4.326, 13.381], [0.426, 2.668, 5.247], [3.615, 7.234, 12.173], [5.512, 3.273, 8.402], [0.095, 1.511, 8.234], [9.515, 6.622, 10.7], [5.217, 7.37, 12.463], [1.313, 5.773, 11.076], [8.775, 5.043, 12.932], [6.562, 4.777, 5.878], [6.17, 10.453, 12.263], [10.281, 6.903, 13.389], [8.634, 10.12, 9.308], [9.449, 0.382, 8.137], [4.343, 6.039, 6.202], [8.344, 2.953, 5.399], [7.297, 0.874, 11.627], [5.471, 2.972, 9.991], [3.444, 8.001, 10.748], [0.892, 5.282, 7.073], [4.426, 1.811, 6.16], [4.299, 2.592, 7.583], [5.72, 2.302, 5.312], [6.797, 2.146, 23.266], [9.614, 0.858, 18.499], [1.544, 1.002, 23.685], [-0.159, 8.483, 19.689], [3.296, 2.153, 23.266], [8.033, 5.048, 16.131], [6.723, 10.577, 19.562], [1.541, 6.256, 23.693], [-0.206, 3.406, 21.687], [8.544, 8.696, 23.635], [0.035, 5.473, 17.471], [9.767, 7.43, 16.222], [3.82, 1.51, 18.669], [5.049, 1.002, 23.689], [8.963, 0.795, 16.654], [2.725, 5.577, 17.46], [3.137, 3.334, 18.463], [6.731, 3.462, 19.462], [7.873, 1.757, 18.995], [-0.208, 5.931, 21.879], [3.292, 7.406, 23.263], [1.319, 7.3, 16.869], [8.545, 10.064, 22.157], [3.473, 5.432, 19.373], [8.551, 9.099, 16.479], [5.182, 4.652, 19.998], [8.68, 6.103, 17.892], [6.373, 3.454, 17.373], [8.542, 6.254, 23.696], [-0.207, 2.149, 23.266], [5.045, 10.067, 22.16], [4.776, 9.952, 19.852], [5.044, 6.258, 23.693], [4.789, 9.134, 15.23], [4.658, 1.037, 16.986], [1.622, 4.907, 19.974], [6.796, 0.681, 21.868], [5.043, 3.444, 23.64], [8.545, 3.441, 23.649], [1.543, 10.07, 22.157], [1.541, 8.697, 23.629], [-0.207, 8.657, 21.676], [6.795, 7.403, 23.265], [-0.207, 0.684, 21.871], [8.544, 4.813, 22.174], [6.803, 3.404, 21.687], [5.04, 8.698, 23.635], [7.424, 9.893, 15.011], [3.295, 8.658, 21.677], [8.957, 7.197, 19.462], [1.163, 3.939, 18.221], [1.433, 9.841, 20.129], [6.913, 9.996, 17.72], [3.176, 10.103, 16.066], [5.327, 5.629, 16.212], [6.799, 8.653, 21.679], [3.293, 5.93, 21.88], [7.398, 7.569, 17.185], [3.297, 0.684, 21.873], [5.044, 4.818, 22.171], [1.546, 3.443, 23.641], [2.594, 10.565, 18.068], [0.425, 2.233, 18.684], [8.7, 10.059, 20.022], [-0.208, 7.405, 23.263], [5.521, 1.785, 19.652], [3.055, 8.875, 19.315], [8.543, 0.997, 23.687], [8.241, 4.671, 19.271], [6.796, 5.93, 21.879], [1.541, 4.816, 22.17], [3.296, 3.406, 21.684], [6.808, 1.349, 16.347], [0.735, 1.202, 12.108], [1.701, 6.188, 15.23], [7.732, 7.285, 12.351], [1.429, 8.885, 15.565], [8.928, 3.23, 12.658], [10.11, 5.132, 14.93], [1.221, 2.297, 14.343], [3.182, 8.326, 17.243], [8.717, 0.8, 12.419], [5.873, 10.023, 14.023], [2.763, 4.755, 15.753], [6.311, 3.618, 14.782], [4.34, 7.201, 19.14], [3.636, 3.424, 14.852], [1.266, 3.602, 16.125], [9.585, 2.92, 14.305], [1.055, 8.221, 13.88], [10.09, 9.43, 17.919], [5.253, 7.617, 16.966]]}, "notes_on_the_results": {"known_limit": "Where our DFT code holds a lanthanide's 4f shell in the core, it uses pslibrary's PAW files with an added f projector. That projector was set by agreement with VASP, so a repeat in VASP isn't wholly independent. "}, "run_times": ["melt and quench of 2 cells with the learned potential PET-MAD, 64 runs (164 atoms): 2,379 to 7,115 s each on 4 vCPUs (AMD EPYC, Intel Xeon).", "r²SCAN relaxation in our DFT code, 128 runs (164 atoms): 133 to 1,207 s each on 16 vCPUs (AMD EPYC, Intel Xeon).", "HSE06 single point in our DFT code, 4 runs (164 atoms): 446 to 975 s each on 16 vCPUs (AMD EPYC, Intel Xeon)."]}